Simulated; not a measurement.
{"series": "on several surfaces: SiH₃Cl binds at X–H and loses Cl as HCl", "what_changes": "the surface", "about": "These values are gathered from the members' own records, and the series may have further members that aren't given here. A pair of members is compared in the methods that have both. The methods disagree on it if two put it in opposite orders, each by more than any stated margin, and it's otherwise too close to tell if one is within that margin. Signs are counted likewise. A percentage is null where the mean size is within the margin. Agreement between methods doesn't show that they're right.", "quantities": [{"quantity": "the barrier from the lowest earlier minimum on the surface to the saddle, in eV", "methods_and_checks": [{"for": ["amorphous SiO₂ with 4.1 OH per nm²", "α-cristobalite SiO₂(101) with 4.9 single silanols per nm²", "β-Si₃N₄(0001) with 6.0 NH₂ and 6.0 NH per nm²"], "about": "Plane-wave PAW DFT on slabs in VASP 6.6.1, with no zero-point terms. A learned potential proposed the structures, r²SCAN+rVV10 converged them, and any other method is a single point on those. This sort of step missed our check against measurements. Against 4 measured apparent activation energies, of silanes with silica's OH and of water with Al–CH₃, with zero-point terms added, r²SCAN+rVV10 was off by 0.27 eV on average (31% of their mean size), and too low in 2. On the same structures the error was 0.26 eV (30%) in HSE06-D3(BJ), 0.28 eV (33%) in rev-vdW-DF2, 0.48 eV (56%) in RPBE. Of 5 differences over 0.3 eV between those cases, r²SCAN+rVV10 had the right sign in 3, and was off by 0.45 eV (55%) on average. One reference was measured in supercritical CO₂, and one is our slope through two measured rates. No barrier of a metal precursor, or on a nitride, was checked. As a rough test of energies, one molecule's ligand exchanges in r²SCAN+rVV10 released this share of a whole cycle's measured heat, which includes the film's condensation: 72% for Al₂O₃. These checks, and any counts of repeated searches, are from calculations in our DFT code, another code. On our DFT code's structures for 81 cases, VASP's barriers and energies differed from that code's by a mean 0.016 eV in r²SCAN+rVV10 (1.4% of their mean size), by 0.009 eV or less in HSE06-D3(BJ) and RPBE (under 1%), and by 0.031 eV in rev-vdW-DF2 (3%). In the 38 quickest of 64 cases that were repeated whole, r²SCAN+rVV10's values differed by a median 0.013 eV (1%). But three of those searches ended with another path or site, and had values up to fourfold, or 1.5 eV, apart. RPBE has no dispersion term, so can put a state that dispersion binds, as it does a large adsorbed molecule, far too high. The methods' agreement is therefore also counted without it. A value “on a cluster” is a hybrid's on the slab, corrected to the named method on a cluster that is cut from it, and so isn't independent of that hybrid's."}, {"for": ["hydroxylated monoclinic HfO₂(-111), with 2.3 terminal OH and 2.3 bridging OH per nm²", "hydroxylated α-Al₂O₃(0001), with 15.3 bridging OH per nm²"], "about": "Plane-wave PAW DFT on slabs in VASP 6.6.1, with no zero-point terms. A learned potential proposed the structures, r²SCAN+rVV10 converged them, and any other method is a single point on those. This sort of step missed our check against measurements. Against 4 measured apparent activation energies, of silanes with silica's OH and of water with Al–CH₃, with zero-point terms added, r²SCAN+rVV10 was off by 0.27 eV on average (31% of their mean size), and too low in 2. On the same structures the error was 0.26 eV (30%) in HSE06-D3(BJ), 0.28 eV (33%) in rev-vdW-DF2, 0.48 eV (56%) in RPBE. Of 5 differences over 0.3 eV between those cases, r²SCAN+rVV10 had the right sign in 3, and was off by 0.45 eV (55%) on average. One reference was measured in supercritical CO₂, and one is our slope through two measured rates. No barrier of a metal precursor, or on a nitride, was checked. As a rough test of energies, one molecule's ligand exchanges in r²SCAN+rVV10 released this share of a whole cycle's measured heat, which includes the film's condensation: 72% for Al₂O₃. These checks, and any counts of repeated searches, are from calculations in our DFT code, another code. On our DFT code's structures for 81 cases, VASP's barriers and energies differed from that code's by a mean 0.016 eV in r²SCAN+rVV10 (1.4% of their mean size), by 0.009 eV or less in HSE06-D3(BJ) and RPBE (under 1%), and by 0.031 eV in rev-vdW-DF2 (3%). In the 38 quickest of 64 cases that were repeated whole, r²SCAN+rVV10's values differed by a median 0.013 eV (1%). But three of those searches ended with another path or site, and had values up to fourfold, or 1.5 eV, apart. RPBE has no dispersion term, so can put a state that dispersion binds, as it does a large adsorbed molecule, far too high. The methods' agreement is therefore also counted without it."}], "members": [{"member": "amorphous SiO₂ with 4.1 OH per nm²", "note": "It lies at whichever site of one amorphous patch its own search chose, so a difference from another member can be that of their sites.", "r²SCAN+rVV10": 0.95, "CCSD(T) on a cluster": 1.17, "HSE06-D3(BJ)": 1.09, "rev-vdW-DF2": 0.99, "RPBE": 1.12, "ωB97M-V on a cluster": 1.09}, {"member": "hydroxylated monoclinic HfO₂(-111), with 2.3 terminal OH and 2.3 bridging OH per nm²", "note": "Its value was withheld."}, {"member": "hydroxylated α-Al₂O₃(0001), with 15.3 bridging OH per nm²", "r²SCAN+rVV10": 0.7, "HSE06-D3(BJ)": 0.66, "rev-vdW-DF2": 0.68, "RPBE": 0.96}, {"member": "α-cristobalite SiO₂(101) with 4.9 single silanols per nm²", "r²SCAN+rVV10": 0.77, "CCSD(T) on a cluster": 0.87, "HSE06-D3(BJ)": 0.82, "rev-vdW-DF2": 0.79, "RPBE": 0.99, "ωB97M-V on a cluster": 0.8}, {"member": "β-Si₃N₄(0001) with 6.0 NH₂ and 6.0 NH per nm²", "r²SCAN+rVV10": 0.52, "CCSD(T) on a cluster": 0.68, "HSE06-D3(BJ)": 0.51, "rev-vdW-DF2": 0.48, "RPBE": 0.68, "ωB97M-V on a cluster": 0.64}], "agreement": {"margin": 0.03, "all methods but CCSD(T) on a cluster and RPBE and ωB97M-V on a cluster": {"on_each_member's_sign": {"agree": 4, "disagree": 0}, "on_each_pair's_order": {"agree": 6, "disagree": 0}}, "all methods": {"on_each_member's_sign": {"agree": 4, "disagree": 0}, "on_each_pair's_order": {"agree": 5, "disagree": 0, "too_close_to_tell": 1}}, "HSE06-D3(BJ) against r²SCAN+rVV10": {"on_each_member's_sign": {"agree": 4, "disagree": 0}, "on_each_pair's_order": {"agree": 6, "disagree": 0}, "mean_difference": 0.035, "mean_absolute_difference_as_percent_of_the_mean_size": 8.2, "mean_absolute_difference_in_changes_between_members_as_percent_of_their_mean_size": 44.1}, "rev-vdW-DF2 against r²SCAN+rVV10": {"on_each_member's_sign": {"agree": 4, "disagree": 0}, "on_each_pair's_order": {"agree": 6, "disagree": 0}, "mean_difference": 0.0, "mean_absolute_difference_as_percent_of_the_mean_size": 4.1, "mean_absolute_difference_in_changes_between_members_as_percent_of_their_mean_size": 20.6}, "RPBE against r²SCAN+rVV10": {"on_each_member's_sign": {"agree": 4, "disagree": 0}, "on_each_pair's_order": {"agree": 5, "disagree": 0, "too_close_to_tell": 1}, "mean_difference": 0.203, "mean_absolute_difference_as_percent_of_the_mean_size": 27.6, "mean_absolute_difference_in_changes_between_members_as_percent_of_their_mean_size": 25.7}, "CCSD(T) on a cluster against r²SCAN+rVV10": {"on_each_member's_sign": {"agree": 3, "disagree": 0}, "on_each_pair's_order": {"agree": 3, "disagree": 0}, "mean_difference": 0.16, "mean_absolute_difference_as_percent_of_the_mean_size": 21.4, "mean_absolute_difference_in_changes_between_members_as_percent_of_their_mean_size": 27.9}, "ωB97M-V on a cluster against r²SCAN+rVV10": {"on_each_member's_sign": {"agree": 3, "disagree": 0}, "on_each_pair's_order": {"agree": 3, "disagree": 0}, "mean_difference": 0.0967, "mean_absolute_difference_as_percent_of_the_mean_size": 12.9, "mean_absolute_difference_in_changes_between_members_as_percent_of_their_mean_size": 25.6}}}, {"quantity": "the largest rise on the whole way from the reactants to the products, any desorption included, in eV", "methods_and_checks": [{"for": ["amorphous SiO₂ with 4.1 OH per nm²", "α-cristobalite SiO₂(101) with 4.9 single silanols per nm²", "β-Si₃N₄(0001) with 6.0 NH₂ and 6.0 NH per nm²"], "about": "Plane-wave PAW DFT on slabs in VASP 6.6.1, with no zero-point terms. A learned potential proposed the structures, r²SCAN+rVV10 converged them, and any other method is a single point on those. This sort of step missed our check against measurements. Against 4 measured apparent activation energies, of silanes with silica's OH and of water with Al–CH₃, with zero-point terms added, r²SCAN+rVV10 was off by 0.27 eV on average (31% of their mean size), and too low in 2. On the same structures the error was 0.26 eV (30%) in HSE06-D3(BJ), 0.28 eV (33%) in rev-vdW-DF2, 0.48 eV (56%) in RPBE. Of 5 differences over 0.3 eV between those cases, r²SCAN+rVV10 had the right sign in 3, and was off by 0.45 eV (55%) on average. One reference was measured in supercritical CO₂, and one is our slope through two measured rates. No barrier of a metal precursor, or on a nitride, was checked. As a rough test of energies, one molecule's ligand exchanges in r²SCAN+rVV10 released this share of a whole cycle's measured heat, which includes the film's condensation: 72% for Al₂O₃. These checks, and any counts of repeated searches, are from calculations in our DFT code, another code. On our DFT code's structures for 81 cases, VASP's barriers and energies differed from that code's by a mean 0.016 eV in r²SCAN+rVV10 (1.4% of their mean size), by 0.009 eV or less in HSE06-D3(BJ) and RPBE (under 1%), and by 0.031 eV in rev-vdW-DF2 (3%). In the 38 quickest of 64 cases that were repeated whole, r²SCAN+rVV10's values differed by a median 0.013 eV (1%). But three of those searches ended with another path or site, and had values up to fourfold, or 1.5 eV, apart. RPBE has no dispersion term, so can put a state that dispersion binds, as it does a large adsorbed molecule, far too high. The methods' agreement is therefore also counted without it. A value “on a cluster” is a hybrid's on the slab, corrected to the named method on a cluster that is cut from it, and so isn't independent of that hybrid's."}, {"for": ["hydroxylated monoclinic HfO₂(-111), with 2.3 terminal OH and 2.3 bridging OH per nm²", "hydroxylated α-Al₂O₃(0001), with 15.3 bridging OH per nm²"], "about": "Plane-wave PAW DFT on slabs in VASP 6.6.1, with no zero-point terms. A learned potential proposed the structures, r²SCAN+rVV10 converged them, and any other method is a single point on those. This sort of step missed our check against measurements. Against 4 measured apparent activation energies, of silanes with silica's OH and of water with Al–CH₃, with zero-point terms added, r²SCAN+rVV10 was off by 0.27 eV on average (31% of their mean size), and too low in 2. On the same structures the error was 0.26 eV (30%) in HSE06-D3(BJ), 0.28 eV (33%) in rev-vdW-DF2, 0.48 eV (56%) in RPBE. Of 5 differences over 0.3 eV between those cases, r²SCAN+rVV10 had the right sign in 3, and was off by 0.45 eV (55%) on average. One reference was measured in supercritical CO₂, and one is our slope through two measured rates. No barrier of a metal precursor, or on a nitride, was checked. As a rough test of energies, one molecule's ligand exchanges in r²SCAN+rVV10 released this share of a whole cycle's measured heat, which includes the film's condensation: 72% for Al₂O₃. These checks, and any counts of repeated searches, are from calculations in our DFT code, another code. On our DFT code's structures for 81 cases, VASP's barriers and energies differed from that code's by a mean 0.016 eV in r²SCAN+rVV10 (1.4% of their mean size), by 0.009 eV or less in HSE06-D3(BJ) and RPBE (under 1%), and by 0.031 eV in rev-vdW-DF2 (3%). In the 38 quickest of 64 cases that were repeated whole, r²SCAN+rVV10's values differed by a median 0.013 eV (1%). But three of those searches ended with another path or site, and had values up to fourfold, or 1.5 eV, apart. RPBE has no dispersion term, so can put a state that dispersion binds, as it does a large adsorbed molecule, far too high. The methods' agreement is therefore also counted without it."}], "members": [{"member": "amorphous SiO₂ with 4.1 OH per nm²", "note": "It lies at whichever site of one amorphous patch its own search chose, so a difference from another member can be that of their sites.", "r²SCAN+rVV10": 0.95, "CCSD(T) on a cluster": 1.17, "HSE06-D3(BJ)": 1.09, "rev-vdW-DF2": 0.99, "RPBE": 1.2, "ωB97M-V on a cluster": 1.09}, {"member": "hydroxylated monoclinic HfO₂(-111), with 2.3 terminal OH and 2.3 bridging OH per nm²", "note": "Its own record lists a doubt. In its adsorbed state a bond of the gas is already over 20% longer.", "r²SCAN+rVV10": 1.71, "HSE06-D3(BJ)": 1.81, "rev-vdW-DF2": 1.5, "RPBE": 1.03}, {"member": "hydroxylated α-Al₂O₃(0001), with 15.3 bridging OH per nm²", "r²SCAN+rVV10": 0.73, "HSE06-D3(BJ)": 0.73, "rev-vdW-DF2": 0.68, "RPBE": 1.09}, {"member": "α-cristobalite SiO₂(101) with 4.9 single silanols per nm²", "r²SCAN+rVV10": 0.77, "CCSD(T) on a cluster": 0.87, "HSE06-D3(BJ)": 0.82, "rev-vdW-DF2": 0.79, "RPBE": 1.06, "ωB97M-V on a cluster": 0.8}, {"member": "β-Si₃N₄(0001) with 6.0 NH₂ and 6.0 NH per nm²", "r²SCAN+rVV10": 0.71, "CCSD(T) on a cluster": 0.68, "HSE06-D3(BJ)": 0.69, "rev-vdW-DF2": 0.63, "RPBE": 1.03, "ωB97M-V on a cluster": 0.66}], "agreement": {"margin": 0.03, "all methods but CCSD(T) on a cluster and RPBE and ωB97M-V on a cluster": {"on_each_member's_sign": {"agree": 5, "disagree": 0}, "on_each_pair's_order": {"agree": 9, "disagree": 0, "too_close_to_tell": 1}}, "all methods": {"on_each_member's_sign": {"agree": 5, "disagree": 0}, "on_each_pair's_order": {"agree": 3, "disagree": 2, "too_close_to_tell": 5}}, "HSE06-D3(BJ) against r²SCAN+rVV10": {"on_each_member's_sign": {"agree": 5, "disagree": 0}, "on_each_pair's_order": {"agree": 9, "disagree": 0, "too_close_to_tell": 1}, "mean_difference": 0.054, "mean_absolute_difference_as_percent_of_the_mean_size": 6.4, "mean_absolute_difference_in_changes_between_members_as_percent_of_their_mean_size": 18.9}, "rev-vdW-DF2 against r²SCAN+rVV10": {"on_each_member's_sign": {"agree": 5, "disagree": 0}, "on_each_pair's_order": {"agree": 9, "disagree": 0, "too_close_to_tell": 1}, "mean_difference": -0.056, "mean_absolute_difference_as_percent_of_the_mean_size": 8.2, "mean_absolute_difference_in_changes_between_members_as_percent_of_their_mean_size": 27.0}, "RPBE against r²SCAN+rVV10": {"on_each_member's_sign": {"agree": 5, "disagree": 0}, "on_each_pair's_order": {"agree": 3, "disagree": 2, "too_close_to_tell": 5}, "mean_difference": 0.108, "mean_absolute_difference_as_percent_of_the_mean_size": 39.0, "mean_absolute_difference_in_changes_between_members_as_percent_of_their_mean_size": 96.8}, "CCSD(T) on a cluster against r²SCAN+rVV10": {"on_each_member's_sign": {"agree": 3, "disagree": 0}, "on_each_pair's_order": {"agree": 3, "disagree": 0}, "mean_difference": 0.0967, "mean_absolute_difference_as_percent_of_the_mean_size": 14.4, "mean_absolute_difference_in_changes_between_members_as_percent_of_their_mean_size": 104.2}, "ωB97M-V on a cluster against r²SCAN+rVV10": {"on_each_member's_sign": {"agree": 3, "disagree": 0}, "on_each_pair's_order": {"agree": 3, "disagree": 0}, "mean_difference": 0.04, "mean_absolute_difference_as_percent_of_the_mean_size": 9.1, "mean_absolute_difference_in_changes_between_members_as_percent_of_their_mean_size": 79.2}}}, {"quantity": "the saddle's energy from the gas, in eV", "methods_and_checks": [{"for": ["amorphous SiO₂ with 4.1 OH per nm²", "α-cristobalite SiO₂(101) with 4.9 single silanols per nm²", "β-Si₃N₄(0001) with 6.0 NH₂ and 6.0 NH per nm²"], "about": "Plane-wave PAW DFT on slabs in VASP 6.6.1, with no zero-point terms. A learned potential proposed the structures, r²SCAN+rVV10 converged them, and any other method is a single point on those. This sort of step missed our check against measurements. Against 4 measured apparent activation energies, of silanes with silica's OH and of water with Al–CH₃, with zero-point terms added, r²SCAN+rVV10 was off by 0.27 eV on average (31% of their mean size), and too low in 2. On the same structures the error was 0.26 eV (30%) in HSE06-D3(BJ), 0.28 eV (33%) in rev-vdW-DF2, 0.48 eV (56%) in RPBE. Of 5 differences over 0.3 eV between those cases, r²SCAN+rVV10 had the right sign in 3, and was off by 0.45 eV (55%) on average. One reference was measured in supercritical CO₂, and one is our slope through two measured rates. No barrier of a metal precursor, or on a nitride, was checked. As a rough test of energies, one molecule's ligand exchanges in r²SCAN+rVV10 released this share of a whole cycle's measured heat, which includes the film's condensation: 72% for Al₂O₃. These checks, and any counts of repeated searches, are from calculations in our DFT code, another code. On our DFT code's structures for 81 cases, VASP's barriers and energies differed from that code's by a mean 0.016 eV in r²SCAN+rVV10 (1.4% of their mean size), by 0.009 eV or less in HSE06-D3(BJ) and RPBE (under 1%), and by 0.031 eV in rev-vdW-DF2 (3%). In the 38 quickest of 64 cases that were repeated whole, r²SCAN+rVV10's values differed by a median 0.013 eV (1%). But three of those searches ended with another path or site, and had values up to fourfold, or 1.5 eV, apart. RPBE has no dispersion term, so can put a state that dispersion binds, as it does a large adsorbed molecule, far too high. The methods' agreement is therefore also counted without it. A value “on a cluster” is a hybrid's on the slab, corrected to the named method on a cluster that is cut from it, and so isn't independent of that hybrid's."}, {"for": ["hydroxylated monoclinic HfO₂(-111), with 2.3 terminal OH and 2.3 bridging OH per nm²", "hydroxylated α-Al₂O₃(0001), with 15.3 bridging OH per nm²"], "about": "Plane-wave PAW DFT on slabs in VASP 6.6.1, with no zero-point terms. A learned potential proposed the structures, r²SCAN+rVV10 converged them, and any other method is a single point on those. This sort of step missed our check against measurements. Against 4 measured apparent activation energies, of silanes with silica's OH and of water with Al–CH₃, with zero-point terms added, r²SCAN+rVV10 was off by 0.27 eV on average (31% of their mean size), and too low in 2. On the same structures the error was 0.26 eV (30%) in HSE06-D3(BJ), 0.28 eV (33%) in rev-vdW-DF2, 0.48 eV (56%) in RPBE. Of 5 differences over 0.3 eV between those cases, r²SCAN+rVV10 had the right sign in 3, and was off by 0.45 eV (55%) on average. One reference was measured in supercritical CO₂, and one is our slope through two measured rates. No barrier of a metal precursor, or on a nitride, was checked. As a rough test of energies, one molecule's ligand exchanges in r²SCAN+rVV10 released this share of a whole cycle's measured heat, which includes the film's condensation: 72% for Al₂O₃. These checks, and any counts of repeated searches, are from calculations in our DFT code, another code. On our DFT code's structures for 81 cases, VASP's barriers and energies differed from that code's by a mean 0.016 eV in r²SCAN+rVV10 (1.4% of their mean size), by 0.009 eV or less in HSE06-D3(BJ) and RPBE (under 1%), and by 0.031 eV in rev-vdW-DF2 (3%). In the 38 quickest of 64 cases that were repeated whole, r²SCAN+rVV10's values differed by a median 0.013 eV (1%). But three of those searches ended with another path or site, and had values up to fourfold, or 1.5 eV, apart. RPBE has no dispersion term, so can put a state that dispersion binds, as it does a large adsorbed molecule, far too high. The methods' agreement is therefore also counted without it."}], "members": [{"member": "amorphous SiO₂ with 4.1 OH per nm²", "note": "It lies at whichever site of one amorphous patch its own search chose, so a difference from another member can be that of their sites.", "r²SCAN+rVV10": 0.4, "CCSD(T) on a cluster": 0.55, "HSE06-D3(BJ)": 0.45, "rev-vdW-DF2": 0.44, "RPBE": 1.2, "ωB97M-V on a cluster": 0.46}, {"member": "hydroxylated monoclinic HfO₂(-111), with 2.3 terminal OH and 2.3 bridging OH per nm²", "note": "Its value was withheld."}, {"member": "hydroxylated α-Al₂O₃(0001), with 15.3 bridging OH per nm²", "r²SCAN+rVV10": 0.25, "HSE06-D3(BJ)": 0.12, "rev-vdW-DF2": 0.26, "RPBE": 1.09}, {"member": "α-cristobalite SiO₂(101) with 4.9 single silanols per nm²", "r²SCAN+rVV10": 0.39, "CCSD(T) on a cluster": 0.46, "HSE06-D3(BJ)": 0.37, "rev-vdW-DF2": 0.43, "RPBE": 1.06, "ωB97M-V on a cluster": 0.38}, {"member": "β-Si₃N₄(0001) with 6.0 NH₂ and 6.0 NH per nm²", "r²SCAN+rVV10": 0.0, "CCSD(T) on a cluster": 0.14, "HSE06-D3(BJ)": -0.08, "rev-vdW-DF2": 0.04, "RPBE": 1.03, "ωB97M-V on a cluster": 0.09}], "agreement": {"margin": 0.03, "all methods but CCSD(T) on a cluster and RPBE and ωB97M-V on a cluster": {"on_each_member's_sign": {"agree": 3, "disagree": 1}, "on_each_pair's_order": {"agree": 5, "disagree": 0, "too_close_to_tell": 1}}, "all methods": {"on_each_member's_sign": {"agree": 3, "disagree": 1}, "on_each_pair's_order": {"agree": 3, "disagree": 0, "too_close_to_tell": 3}}, "HSE06-D3(BJ) against r²SCAN+rVV10": {"on_each_member's_sign": {"agree": 3, "disagree": 0, "too_close_to_tell": 1}, "on_each_pair's_order": {"agree": 5, "disagree": 0, "too_close_to_tell": 1}, "mean_difference": -0.045, "mean_absolute_difference_as_percent_of_the_mean_size": 26.9, "mean_absolute_difference_in_changes_between_members_as_percent_of_their_mean_size": 44.8}, "rev-vdW-DF2 against r²SCAN+rVV10": {"on_each_member's_sign": {"agree": 3, "disagree": 0, "too_close_to_tell": 1}, "on_each_pair's_order": {"agree": 5, "disagree": 0, "too_close_to_tell": 1}, "mean_difference": 0.0325, "mean_absolute_difference_as_percent_of_the_mean_size": 12.5, "mean_absolute_difference_in_changes_between_members_as_percent_of_their_mean_size": 6.7}, "RPBE against r²SCAN+rVV10": {"on_each_member's_sign": {"agree": 3, "disagree": 0, "too_close_to_tell": 1}, "on_each_pair's_order": {"agree": 3, "disagree": 0, "too_close_to_tell": 3}, "mean_difference": 0.835, "mean_absolute_difference_as_percent_of_the_mean_size": 321.2, "mean_absolute_difference_in_changes_between_members_as_percent_of_their_mean_size": 83.6}, "CCSD(T) on a cluster against r²SCAN+rVV10": {"on_each_member's_sign": {"agree": 2, "disagree": 0, "too_close_to_tell": 1}, "on_each_pair's_order": {"agree": 2, "disagree": 0, "too_close_to_tell": 1}, "mean_difference": 0.12, "mean_absolute_difference_as_percent_of_the_mean_size": 45.6, "mean_absolute_difference_in_changes_between_members_as_percent_of_their_mean_size": 20.0}, "ωB97M-V on a cluster against r²SCAN+rVV10": {"on_each_member's_sign": {"agree": 2, "disagree": 0, "too_close_to_tell": 1}, "on_each_pair's_order": {"agree": 2, "disagree": 0, "too_close_to_tell": 1}, "mean_difference": 0.0467, "mean_absolute_difference_as_percent_of_the_mean_size": 20.3, "mean_absolute_difference_in_changes_between_members_as_percent_of_their_mean_size": 25.0}}}, {"quantity": "the adsorption energy, in eV", "methods_and_checks": [{"for": ["amorphous SiO₂ with 4.1 OH per nm²", "α-cristobalite SiO₂(101) with 4.9 single silanols per nm²", "β-Si₃N₄(0001) with 6.0 NH₂ and 6.0 NH per nm²"], "about": "Plane-wave PAW DFT on slabs in VASP 6.6.1, with no zero-point terms. A learned potential proposed the structures, r²SCAN+rVV10 converged them, and any other method is a single point on those. This sort of step missed our check against measurements. Against 4 measured apparent activation energies, of silanes with silica's OH and of water with Al–CH₃, with zero-point terms added, r²SCAN+rVV10 was off by 0.27 eV on average (31% of their mean size), and too low in 2. On the same structures the error was 0.26 eV (30%) in HSE06-D3(BJ), 0.28 eV (33%) in rev-vdW-DF2, 0.48 eV (56%) in RPBE. Of 5 differences over 0.3 eV between those cases, r²SCAN+rVV10 had the right sign in 3, and was off by 0.45 eV (55%) on average. One reference was measured in supercritical CO₂, and one is our slope through two measured rates. No barrier of a metal precursor, or on a nitride, was checked. As a rough test of energies, one molecule's ligand exchanges in r²SCAN+rVV10 released this share of a whole cycle's measured heat, which includes the film's condensation: 72% for Al₂O₃. These checks, and any counts of repeated searches, are from calculations in our DFT code, another code. On our DFT code's structures for 81 cases, VASP's barriers and energies differed from that code's by a mean 0.016 eV in r²SCAN+rVV10 (1.4% of their mean size), by 0.009 eV or less in HSE06-D3(BJ) and RPBE (under 1%), and by 0.031 eV in rev-vdW-DF2 (3%). In the 38 quickest of 64 cases that were repeated whole, r²SCAN+rVV10's values differed by a median 0.013 eV (1%). But three of those searches ended with another path or site, and had values up to fourfold, or 1.5 eV, apart. RPBE has no dispersion term, so can put a state that dispersion binds, as it does a large adsorbed molecule, far too high. The methods' agreement is therefore also counted without it. A value “on a cluster” is a hybrid's on the slab, corrected to the named method on a cluster that is cut from it, and so isn't independent of that hybrid's."}, {"for": ["hydroxylated monoclinic HfO₂(-111), with 2.3 terminal OH and 2.3 bridging OH per nm²", "hydroxylated α-Al₂O₃(0001), with 15.3 bridging OH per nm²"], "about": "Plane-wave PAW DFT on slabs in VASP 6.6.1, with no zero-point terms. A learned potential proposed the structures, r²SCAN+rVV10 converged them, and any other method is a single point on those. This sort of step missed our check against measurements. Against 4 measured apparent activation energies, of silanes with silica's OH and of water with Al–CH₃, with zero-point terms added, r²SCAN+rVV10 was off by 0.27 eV on average (31% of their mean size), and too low in 2. On the same structures the error was 0.26 eV (30%) in HSE06-D3(BJ), 0.28 eV (33%) in rev-vdW-DF2, 0.48 eV (56%) in RPBE. Of 5 differences over 0.3 eV between those cases, r²SCAN+rVV10 had the right sign in 3, and was off by 0.45 eV (55%) on average. One reference was measured in supercritical CO₂, and one is our slope through two measured rates. No barrier of a metal precursor, or on a nitride, was checked. As a rough test of energies, one molecule's ligand exchanges in r²SCAN+rVV10 released this share of a whole cycle's measured heat, which includes the film's condensation: 72% for Al₂O₃. These checks, and any counts of repeated searches, are from calculations in our DFT code, another code. On our DFT code's structures for 81 cases, VASP's barriers and energies differed from that code's by a mean 0.016 eV in r²SCAN+rVV10 (1.4% of their mean size), by 0.009 eV or less in HSE06-D3(BJ) and RPBE (under 1%), and by 0.031 eV in rev-vdW-DF2 (3%). In the 38 quickest of 64 cases that were repeated whole, r²SCAN+rVV10's values differed by a median 0.013 eV (1%). But three of those searches ended with another path or site, and had values up to fourfold, or 1.5 eV, apart. RPBE has no dispersion term, so can put a state that dispersion binds, as it does a large adsorbed molecule, far too high. The methods' agreement is therefore also counted without it."}], "members": [{"member": "amorphous SiO₂ with 4.1 OH per nm²", "note": "It lies at whichever site of one amorphous patch its own search chose, so a difference from another member can be that of their sites.", "r²SCAN+rVV10": -0.56, "CCSD(T) on a cluster": -0.63, "HSE06-D3(BJ)": -0.64, "rev-vdW-DF2": -0.55, "RPBE": 0.07, "ωB97M-V on a cluster": -0.63}, {"member": "hydroxylated monoclinic HfO₂(-111), with 2.3 terminal OH and 2.3 bridging OH per nm²", "note": "Its own record lists a doubt. In its adsorbed state a bond of the gas is already over 20% longer.", "r²SCAN+rVV10": -1.47, "HSE06-D3(BJ)": -1.63, "rev-vdW-DF2": -1.19, "RPBE": -0.07}, {"member": "hydroxylated α-Al₂O₃(0001), with 15.3 bridging OH per nm²", "r²SCAN+rVV10": -0.45, "HSE06-D3(BJ)": -0.54, "rev-vdW-DF2": -0.42, "RPBE": 0.13}, {"member": "α-cristobalite SiO₂(101) with 4.9 single silanols per nm²", "r²SCAN+rVV10": -0.38, "CCSD(T) on a cluster": -0.41, "HSE06-D3(BJ)": -0.45, "rev-vdW-DF2": -0.36, "RPBE": 0.07, "ωB97M-V on a cluster": -0.42}, {"member": "β-Si₃N₄(0001) with 6.0 NH₂ and 6.0 NH per nm²", "r²SCAN+rVV10": -0.48, "CCSD(T) on a cluster": -0.54, "HSE06-D3(BJ)": -0.56, "rev-vdW-DF2": -0.41, "RPBE": 0.35, "ωB97M-V on a cluster": -0.55}], "agreement": {"margin": 0.03, "all methods but CCSD(T) on a cluster and RPBE and ωB97M-V on a cluster": {"on_each_member's_sign": {"agree": 5, "disagree": 0}, "on_each_pair's_order": {"agree": 9, "disagree": 0, "too_close_to_tell": 1}}, "all methods": {"on_each_member's_sign": {"agree": 1, "disagree": 4}, "on_each_pair's_order": {"agree": 6, "disagree": 2, "too_close_to_tell": 2}}, "HSE06-D3(BJ) against r²SCAN+rVV10": {"on_each_member's_sign": {"agree": 5, "disagree": 0}, "on_each_pair's_order": {"agree": 9, "disagree": 0, "too_close_to_tell": 1}, "mean_difference": -0.096, "mean_absolute_difference_as_percent_of_the_mean_size": 14.4, "mean_absolute_difference_in_changes_between_members_as_percent_of_their_mean_size": 8.3}, "rev-vdW-DF2 against r²SCAN+rVV10": {"on_each_member's_sign": {"agree": 5, "disagree": 0}, "on_each_pair's_order": {"agree": 9, "disagree": 0, "too_close_to_tell": 1}, "mean_difference": 0.082, "mean_absolute_difference_as_percent_of_the_mean_size": 12.3, "mean_absolute_difference_in_changes_between_members_as_percent_of_their_mean_size": 25.8}, "RPBE against r²SCAN+rVV10": {"on_each_member's_sign": {"agree": 1, "disagree": 4}, "on_each_pair's_order": {"agree": 6, "disagree": 2, "too_close_to_tell": 2}, "mean_difference": 0.778, "mean_absolute_difference_as_percent_of_the_mean_size": 116.5, "mean_absolute_difference_in_changes_between_members_as_percent_of_their_mean_size": 93.9}, "CCSD(T) on a cluster against r²SCAN+rVV10": {"on_each_member's_sign": {"agree": 3, "disagree": 0}, "on_each_pair's_order": {"agree": 3, "disagree": 0}, "mean_difference": -0.0533, "mean_absolute_difference_as_percent_of_the_mean_size": 11.3, "mean_absolute_difference_in_changes_between_members_as_percent_of_their_mean_size": 22.2}, "ωB97M-V on a cluster against r²SCAN+rVV10": {"on_each_member's_sign": {"agree": 3, "disagree": 0}, "on_each_pair's_order": {"agree": 3, "disagree": 0}, "mean_difference": -0.06, "mean_absolute_difference_as_percent_of_the_mean_size": 12.7, "mean_absolute_difference_in_changes_between_members_as_percent_of_their_mean_size": 16.7}}}, {"quantity": "the reaction energy, in eV", "methods_and_checks": [{"for": ["amorphous SiO₂ with 4.1 OH per nm²", "α-cristobalite SiO₂(101) with 4.9 single silanols per nm²", "β-Si₃N₄(0001) with 6.0 NH₂ and 6.0 NH per nm²"], "about": "Plane-wave PAW DFT on slabs in VASP 6.6.1, with no zero-point terms. A learned potential proposed the structures, r²SCAN+rVV10 converged them, and any other method is a single point on those. This sort of step missed our check against measurements. Against 4 measured apparent activation energies, of silanes with silica's OH and of water with Al–CH₃, with zero-point terms added, r²SCAN+rVV10 was off by 0.27 eV on average (31% of their mean size), and too low in 2. On the same structures the error was 0.26 eV (30%) in HSE06-D3(BJ), 0.28 eV (33%) in rev-vdW-DF2, 0.48 eV (56%) in RPBE. Of 5 differences over 0.3 eV between those cases, r²SCAN+rVV10 had the right sign in 3, and was off by 0.45 eV (55%) on average. One reference was measured in supercritical CO₂, and one is our slope through two measured rates. No barrier of a metal precursor, or on a nitride, was checked. As a rough test of energies, one molecule's ligand exchanges in r²SCAN+rVV10 released this share of a whole cycle's measured heat, which includes the film's condensation: 72% for Al₂O₃. These checks, and any counts of repeated searches, are from calculations in our DFT code, another code. On our DFT code's structures for 81 cases, VASP's barriers and energies differed from that code's by a mean 0.016 eV in r²SCAN+rVV10 (1.4% of their mean size), by 0.009 eV or less in HSE06-D3(BJ) and RPBE (under 1%), and by 0.031 eV in rev-vdW-DF2 (3%). In the 38 quickest of 64 cases that were repeated whole, r²SCAN+rVV10's values differed by a median 0.013 eV (1%). But three of those searches ended with another path or site, and had values up to fourfold, or 1.5 eV, apart. RPBE has no dispersion term, so can put a state that dispersion binds, as it does a large adsorbed molecule, far too high. The methods' agreement is therefore also counted without it. A value “on a cluster” is a hybrid's on the slab, corrected to the named method on a cluster that is cut from it, and so isn't independent of that hybrid's."}, {"for": ["hydroxylated monoclinic HfO₂(-111), with 2.3 terminal OH and 2.3 bridging OH per nm²", "hydroxylated α-Al₂O₃(0001), with 15.3 bridging OH per nm²"], "about": "Plane-wave PAW DFT on slabs in VASP 6.6.1, with no zero-point terms. A learned potential proposed the structures, r²SCAN+rVV10 converged them, and any other method is a single point on those. This sort of step missed our check against measurements. Against 4 measured apparent activation energies, of silanes with silica's OH and of water with Al–CH₃, with zero-point terms added, r²SCAN+rVV10 was off by 0.27 eV on average (31% of their mean size), and too low in 2. On the same structures the error was 0.26 eV (30%) in HSE06-D3(BJ), 0.28 eV (33%) in rev-vdW-DF2, 0.48 eV (56%) in RPBE. Of 5 differences over 0.3 eV between those cases, r²SCAN+rVV10 had the right sign in 3, and was off by 0.45 eV (55%) on average. One reference was measured in supercritical CO₂, and one is our slope through two measured rates. No barrier of a metal precursor, or on a nitride, was checked. As a rough test of energies, one molecule's ligand exchanges in r²SCAN+rVV10 released this share of a whole cycle's measured heat, which includes the film's condensation: 72% for Al₂O₃. These checks, and any counts of repeated searches, are from calculations in our DFT code, another code. On our DFT code's structures for 81 cases, VASP's barriers and energies differed from that code's by a mean 0.016 eV in r²SCAN+rVV10 (1.4% of their mean size), by 0.009 eV or less in HSE06-D3(BJ) and RPBE (under 1%), and by 0.031 eV in rev-vdW-DF2 (3%). In the 38 quickest of 64 cases that were repeated whole, r²SCAN+rVV10's values differed by a median 0.013 eV (1%). But three of those searches ended with another path or site, and had values up to fourfold, or 1.5 eV, apart. RPBE has no dispersion term, so can put a state that dispersion binds, as it does a large adsorbed molecule, far too high. The methods' agreement is therefore also counted without it."}], "members": [{"member": "amorphous SiO₂ with 4.1 OH per nm²", "note": "It lies at whichever site of one amorphous patch its own search chose, so a difference from another member can be that of their sites.", "r²SCAN+rVV10": -0.2, "HSE06-D3(BJ)": -0.25, "rev-vdW-DF2": -0.21, "RPBE": 0.08}, {"member": "hydroxylated monoclinic HfO₂(-111), with 2.3 terminal OH and 2.3 bridging OH per nm²", "note": "Its own record lists a doubt. In RPBE another of its products lies lower. In its adsorbed state a bond of the gas is already over 20% longer.", "r²SCAN+rVV10": -0.44, "HSE06-D3(BJ)": -0.6, "rev-vdW-DF2": -0.21, "RPBE": 0.44}, {"member": "hydroxylated α-Al₂O₃(0001), with 15.3 bridging OH per nm²", "r²SCAN+rVV10": -0.22, "HSE06-D3(BJ)": -0.29, "rev-vdW-DF2": -0.2, "RPBE": 0.28}, {"member": "α-cristobalite SiO₂(101) with 4.9 single silanols per nm²", "r²SCAN+rVV10": -0.14, "HSE06-D3(BJ)": -0.18, "rev-vdW-DF2": -0.12, "RPBE": 0.09}, {"member": "β-Si₃N₄(0001) with 6.0 NH₂ and 6.0 NH per nm²", "r²SCAN+rVV10": 0.19, "CCSD(T) on a cluster": 0.07, "HSE06-D3(BJ)": 0.1, "rev-vdW-DF2": 0.18, "RPBE": 0.5, "ωB97M-V on a cluster": 0.12}], "agreement": {"margin": 0.03, "all methods but RPBE and CCSD(T) on a cluster and ωB97M-V on a cluster": {"on_each_member's_sign": {"agree": 5, "disagree": 0}, "on_each_pair's_order": {"agree": 7, "disagree": 0, "too_close_to_tell": 3}}, "all methods": {"on_each_member's_sign": {"agree": 1, "disagree": 4}, "on_each_pair's_order": {"agree": 4, "disagree": 5, "too_close_to_tell": 1}}, "HSE06-D3(BJ) against r²SCAN+rVV10": {"on_each_member's_sign": {"agree": 5, "disagree": 0}, "on_each_pair's_order": {"agree": 9, "disagree": 0, "too_close_to_tell": 1}, "mean_difference": -0.082, "mean_absolute_difference_as_percent_of_the_mean_size": 34.5, "mean_absolute_difference_in_changes_between_members_as_percent_of_their_mean_size": 20.9}, "rev-vdW-DF2 against r²SCAN+rVV10": {"on_each_member's_sign": {"agree": 5, "disagree": 0}, "on_each_pair's_order": {"agree": 7, "disagree": 0, "too_close_to_tell": 3}, "mean_difference": 0.05, "mean_absolute_difference_as_percent_of_the_mean_size": 24.4, "mean_absolute_difference_in_changes_between_members_as_percent_of_their_mean_size": 38.1}, "RPBE against r²SCAN+rVV10": {"on_each_member's_sign": {"agree": 1, "disagree": 4}, "on_each_pair's_order": {"agree": 4, "disagree": 4, "too_close_to_tell": 2}, "mean_difference": 0.44, "mean_absolute_difference_as_percent_of_the_mean_size": 184.9, "mean_absolute_difference_in_changes_between_members_as_percent_of_their_mean_size": 113.4}}}]}